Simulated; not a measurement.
{"formula": "Sm3GaO6", "space_group": "Cmc2_1", "property": "band gap under pressure", "method": {"name": "r²SCAN, from cells of slightly less and more volume with the shape and atoms relaxed, at 0 K", "program": "our DFT code", "known_error": "In our tests of r²SCAN on nine mostly stiff crystals without moments, the gap's dE/d ln V was on average 1.0 eV from the measured one and its dE/dP 7 meV per GPa, though a soft crystal's error per GPa can be many times that; none of those tests used our PAW files with 4f in the core."}, "notes": ["With 4f held in the core, the band edges are those of the other electrons, and the real crystal may have a 4f level between them.", "The remaining notes are on the crystal's structure and ground state.", "Sm is calculated as trivalent, with its 4f electrons held in the core, so their moment and levels are left out. Its PAW file is pslibrary's, regenerated with an added f projector that was set by agreement with VASP.", "Sm's empty 4f level may really lie below the conduction band, and narrow the gap.", "The gap in r²SCAN is usually too narrow, unless a real 4f level lies inside it."], "structure": {"cell": {"a": 9.072, "b": 11.37, "c": 5.527}, "sites": [["Sm", "4a", 0, 0.1034, 0], ["Sm", "8b", 0.1928, 0.3942, 0.0454], ["Ga", "4a", 0, 0.3077, 0.5782], ["O", "4a", 0, 0.2845, 0.2488], ["O", "4a", 0, 0.4591, 0.7121], ["O", "8b", 0.1554, 0.2386, 0.7489], ["O", "8b", 0.1597, 0.0142, 0.2742]], "relaxed_in": "r²SCAN", "starting_structure": "a measured one from the Crystallography Open Database"}, "values": {"gap_slope_with_pressure_meV_per_GPa": 22.8, "gap_slope_with_log_volume_eV": -3.28, "least_direct_gap_slope_with_log_volume_eV": -3.83, "hydrostatic_bulk_modulus_GPa": 144}, "ground_state": {"method": "r²SCAN", "program": "our DFT code", "energy_above_hull_meV_per_atom": 0, "band_gap_eV": 4.31, "magnetic_order_without_4f_moments": "none"}, "notes_on_the_results": {"notes": ["With 2% less and more volume (steps of 0.02 in ln V), and the shape and atoms relaxed, the pressure changes by +3.01 and −2.74 GPa, which is a bulk modulus of 144 GPa. Each 1% of volume changes a by 0.36%, b by 0.38% and c by 0.26%.", "The r²SCAN gap changes by +65 meV when squeezed and by −67 meV when stretched, so dE/d ln V is −3.28 eV and dE/dP is 22.8 meV per GPa.", "The least direct gap changes by +76 meV when squeezed and by −77 meV when stretched, so its dE/d ln V is −3.83 eV and its dE/dP is 26.6 meV per GPa."]}, "run_times": {"this_property": ["Our DFT code, r²SCAN relaxation in a fixed cell, 6 runs (20 atoms, 128 k-points): from 16 s (1 step) to 37 s (4 steps) on 16 vCPUs, summing to 2.9 min.", "Our DFT code, r²SCAN single point with band energies (20 atoms, 48 k-points, bands at 19 k-points): 23 s on 4 vCPUs (AMD EPYC).", "Our DFT code, r²SCAN single point with band energies, 2 runs (20 atoms, 36 k-points, bands at 40 k-points): 14 s each on 16 vCPUs (AMD EPYC).", "Together these used 56 vCPU-minutes."]}}